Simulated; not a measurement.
{"formula": "Cu2CdSiSe3S", "space_group": "Cm", "property": "Seebeck coefficient against doping and temperature", "of": {"carriers": "electrons"}, "method": {"name": "Boltzmann equation at a constant relaxation time, on HSE06's bands with spin–orbit coupling, as our own script fitted them to its levels and r²SCAN's", "program": "The DFT code and BoltzTraP2 26.3.1", "known_error": "In our tests on 16 doped crystals with gaps under 1 eV in r²SCAN, it missed 66 measured coefficients by 20 μV/K in the median, and nine in ten by under 70."}, "notes": ["BoltzTraP2 interpolated the bands from 504 k-points that symmetry leaves distinct, and misses further points near the edges by about 1 meV.", "Each mass is that of one parabolic band with as many electrons and the same conductivity or Seebeck coefficient.", "The values without an axis are for grains of all orientations side by side. In so low a symmetry the axes are the conductivity's principal ones, which are found anew at each doping and temperature.", "While one sign of carrier conducts, the coefficient depends on how the relaxation time changes with energy, and not on its length. The second set of values has scattering in proportion to the density of states, which in doped crystals missed measurements by more, nearly always falling short, and sometimes had the wrong sign.", "Doping only moves the Fermi level in the static crystal's bands, which is crude at 10²¹ per cm³. Phonon drag and polarons are left out, and whether the crystal can be so doped or so heated isn't calculated.", "The remaining notes are on the crystal's structure and ground state.", "r²SCAN puts Cu's and Ag's filled d levels too high, so such a compound's gap is typically 0.6 to 1.1 eV too narrow, and can close."], "caution": "Some of these results are doubtful; see the notes after them.", "values": {"net_doping_per_cm3": [1e+18, 1e+19, 1e+20, 1e+21], "seebeck_coefficient_microvolt_per_K": {"300 K": [-261, -98, -27, null], "600 K": [-352, -169, -56, null], "900 K": [-410, -221, -89, null]}, "seebeck_coefficient_with_scattering_by_density_of_states_microvolt_per_K": {"300 K": [-212, -60, -7, null], "600 K": [-295, -117, -14, null], "900 K": [-347, -159, -24, null]}, "seebeck_coefficient_by_axis_microvolt_per_K": {"best conducting": {"300 K": [-261, -98, -28, null], "600 K": [-352, -170, -59, null], "900 K": [-412, -224, -95, null]}, "second": {"300 K": [-262, -98, -26, null], "600 K": [-351, -168, -54, null], "900 K": [-409, -220, -87, null]}, "third": {"300 K": [-261, -97, -27, null], "600 K": [-351, -168, -54, null], "900 K": [-409, -220, -84, null]}}, "conductivity_over_relaxation_time_1e18_per_ohm_m_s": {"300 K": [0.17, 1.6, 11, null], "600 K": [0.15, 1.5, 11, null], "900 K": [0.14, 1.4, 11, null]}, "conductivity_over_relaxation_time_by_axis_1e18_per_ohm_m_s": {"best conducting": {"300 K": [0.17, 1.6, 12, null], "600 K": [0.16, 1.5, 12, null], "900 K": [0.15, 1.4, 12, null]}, "second": {"300 K": [0.17, 1.6, 11, null], "600 K": [0.16, 1.5, 11, null], "900 K": [0.14, 1.4, 11, null]}, "third": {"300 K": [0.16, 1.5, 10, null], "600 K": [0.14, 1.4, 10, null], "900 K": [0.13, 1.3, 9.6, null]}}, "undoped_seebeck_coefficient_microvolt_per_K": {"900 K": -579}, "undoped_seebeck_coefficient_with_scattering_by_density_of_states_microvolt_per_K": {"900 K": -906}, "undoped_seebeck_coefficient_by_axis_microvolt_per_K": {"best conducting": {"900 K": -468}, "second": {"900 K": -632}, "third": {"900 K": -660}}, "undoped_conductivity_over_relaxation_time_1e18_per_ohm_m_s": {"900 K": 0.00021}, "undoped_conductivity_over_relaxation_time_by_axis_1e18_per_ohm_m_s": {"best conducting": {"900 K": 0.00023}, "second": {"900 K": 0.0002}, "third": {"900 K": 0.00018}}, "undoped_carriers_of_each_sign_per_cm3": {"900 K": 1200000000000000.0}, "fermi_level_above_the_conduction_band_bottom_eV": {"300 K": [-0.01, 0.1, 0.39, null], "600 K": [-0.08, 0.07, 0.38, null], "900 K": [-0.17, 0.03, 0.36, null]}, "conductivity_mass_in_electron_masses": {"300 K": [0.17, 0.18, 0.25, null], "600 K": [0.18, 0.19, 0.26, null], "900 K": [0.2, 0.21, 0.27, null]}, "seebeck_mass_in_electron_masses": {"300 K": [0.16, 0.16, 0.19, null], "600 K": [0.17, 0.17, 0.2, null], "900 K": [0.17, 0.18, 0.23, null]}, "highest_power_factor_over_relaxation_time_1e10_W_per_m_K2_s": {"300 K": 1.6, "600 K": 4.3, "900 K": 11}, "doping_at_that_power_factor_per_cm3": {"300 K": 5e+18, "600 K": 2e+19, "900 K": 2e+20}, "seebeck_coefficient_at_that_power_factor_microvolt_per_K": {"300 K": -137, "600 K": -134, "900 K": -78}, "with_a_coefficient_of_at_least_100_microvolt_per_K": {"highest_power_factor_over_relaxation_time_1e10_W_per_m_K2_s": {"900 K": 8.2}, "doping_at_that_power_factor_per_cm3": {"900 K": 7e+19}, "seebeck_coefficient_at_that_power_factor_microvolt_per_K": {"900 K": -101}}, "gap_of_these_bands_eV": 1.64}, "structure": {"cell": {"a": 7.996, "b": 8.022, "c": 6.658, "beta": 126.3}, "sites": [["Cu", "4b", 0, 0.2357, 0], ["Cd", "2a", 0.4883, 0, 0.4791], ["Si", "2a", 0.9994, 0, 0.4806], ["Se", "2a", 0.6423, 0, 0.2172], ["Se", "4b", 0.1274, 0.2235, 0.7484], ["S", "2a", 0.0897, 0, 0.2321]], "relaxed_in": "r²SCAN", "starting_structure": "a calculated one from the Open Quantum Materials Database"}, "ground_state": {"method": "r²SCAN", "program": "dft", "energy_above_hull_meV_per_atom": 7, "magnetic_order": "none"}, "notes_on_the_results": {"notes": ["The bands are r²SCAN's, corrected by a fit to HSE06's own levels at 52 k-points. Near the edges the fit misses a point that is left out of it by about 10 meV, on average.", "The bands have a gap of 1.64 eV, against a gap of 0.89 eV in r²SCAN with spin–orbit coupling.", "Within 0.3 eV of their bottom, the conduction bands have minima at Γ (one valley). Near the valence band's top the fit misses one of HSE06's own levels by 48 meV.", "The undoped values hang on the gap, and the coefficient above all on the assumption that electrons and holes have the same relaxation time. At 900 K they hold only for a perfect crystal, since a real one's defects can outnumber so few carriers. At 900 K the coefficient can be tens of μV/K off, since the sums count no state over 18 kT from the Fermi level. At 300 and 600 K the gap is too wide for the sums to give them.", "A null Seebeck coefficient at one doping is where the Fermi level would lie over 0.5 eV beyond the gap, which wasn't calculated.", "The highest power factor is sought among the dopings of 10¹⁷ to 10²¹ per cm³ that give the coefficient the carriers' own sign, and leave the Fermi level within 0.5 eV of the gap. At 900 K it is still rising at one of those limits. At 900 K its coefficient is under 100 μV/K in size, so the carriers' own conduction of heat would leave a poor thermoelectric."]}, "run_times": {"this_property": ["r²SCAN+SOC single point with band energies, 8 runs (8 atoms, 5×5×5 k-mesh): from 24 s (bands at 9 k-points) to 59 s (bands at 115 k-points) on 16 vCPUs (AMD EPYC), summing to 5.6 min.", "Gaussian-process model of a hybrid's correction to the bands, 4 runs: 3 to 7 s each on 4 vCPUs (AMD EPYC), summing to 21 s.", "HSE06+SOC single point with band energies, 3 runs (8 atoms, 3×3×3 k-mesh, light settings): from 2.5 min (bands at 12 k-points) to 4.8 min (bands at 18 k-points) on 16 vCPUs (AMD EPYC), summing to 12 min.", "BoltzTraP2, band interpolation and Boltzmann transport (8 atoms, 12 bands, 504 irreducible k-points): 53 s on 4 vCPUs (AMD EPYC).", "BoltzTraP2, band interpolation and search for valleys (8 atoms, 12 bands, 504 irreducible k-points): 45 s on 4 vCPUs (AMD EPYC).", "Together these used 4.8 vCPU-hours."]}}